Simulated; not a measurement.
{"formula": "ScAgAu3", "space_group": "Cm", "property": "electric field gradients and quadrupole couplings", "method": {"name": "r²SCAN", "program": "dft", "known_error": "These runs use's own PAW data, which differ from the ground state's."}, "notes": ["The gradients are for atoms at rest. Vzz is the tensor's principal value of largest size. A coupling is the size of eQVzz/h, for the isotope's tabulated quadrupole moment Q (Stone, IAEA, INDC(NDS)-0833, 2021). A site's number counts its element's sites in the structure's order.", "Spin–orbit coupling is left out, which can move the gradients at and beside Au. In our tests it moved some heavy elements' by next to nothing, and Bi's in Bi₂Se₃ by over half."], "caution": "Some of these results are doubtful; see the notes after them.", "structure": {"cell": {"a": 9.269, "b": 4.068, "c": 6.56, "beta": 134.29}, "sites": [["Sc", "2a", 0, 0, 0], ["Ag", "2a", 0.1892, 0, 0.5937], ["Au", "2a", 0.3923, 0, 0.1875], ["Au", "2a", 0.593, 0, 0.7989], ["Au", "2a", 0.7911, 0, 0.4007]], "relaxed_in": "r²SCAN", "starting_structure": "a calculated one from the Open Quantum Materials Database"}, "values": {"sites": {"Sc": {"Vzz_1e21_V_per_m2": 1.17, "asymmetry": 0.86, "isotope": "45Sc", "quadrupole_coupling_size_MHz": 6.23, "highest_NQR_line_MHz": 1.23}, "Ag": {"Vzz_1e21_V_per_m2": -3.51, "asymmetry": 0.72}, "Au1": {"Vzz_1e21_V_per_m2": -9.02, "asymmetry": 0.03, "Vzz_axis": "at 87° to its shortest bond (to Sc)", "isotope": "197Au", "quadrupole_coupling_size_MHz": 119, "highest_NQR_line_MHz": 59.6}, "Au2": {"Vzz_1e21_V_per_m2": -9.8, "asymmetry": 0.92, "Vzz_axis": "at 82° to its shortest bond (to Sc)", "isotope": "197Au", "quadrupole_coupling_size_MHz": 130, "highest_NQR_line_MHz": 73.4}, "Au3": {"Vzz_1e21_V_per_m2": -7.33, "asymmetry": 0.36, "Vzz_axis": "along a", "isotope": "197Au", "quadrupole_coupling_size_MHz": 97.0, "highest_NQR_line_MHz": 49.5}}}, "ground_state": {"method": "r²SCAN", "program": "dft", "energy_above_hull_meV_per_atom": 35, "magnetic_order": "none"}, "notes_on_the_results": {"notes": ["By Löwdin's projections in the DFT code, Au1's d orbitals hold 9.69 electrons, and dxy + dx²−y² − (dxz + dyz)/2 − dz² is −0.02, with z along the axis of Vzz; Au2's d orbitals hold 9.70 electrons, and dxy + dx²−y² − (dxz + dyz)/2 − dz² is −0.01, with z along the axis of Vzz; Au3's d orbitals hold 9.69 electrons, and dxy + dx²−y² − (dxz + dyz)/2 − dz² is −0.03, with z along the axis of Vzz. These counts move charge from anions to cations, so they compare only between sites with like neighbours, and to about 0.03 electron. A positive imbalance makes Vzz more positive, but uneven p orbitals, which aren't counted, often outweigh it.", "The gradient at Au1, Au2 and Au3 is less sure than the known error says. Those of linear gold(I) were 11 to 38% too small, and those of square-planar gold(III) up to 1.9 mm/s off, most of all where the measured one is near zero.", "At Sc and Ag, a coarser mesh of k-points may change the gradient by up to a quarter, or by 0.04 × 10²¹ V/m² where it is small.", "Where the asymmetry is near 1, Vzz's sign and axis say little."]}, "run_times": {"this_property": ["r²SCAN single point with electric field gradients (5 atoms, 4,840 k-points): 1.8 min on 16 vCPUs (Intel Xeon).", "r²SCAN single point with electric field gradients on a coarser k-mesh as a check (5 atoms, 2,304 k-points): 2.0 min on 4 vCPUs (Intel Xeon).", "r²SCAN single point (5 atoms, 1,080 k-points): 40 s on 4 vCPUs (AMD EPYC).", "Together these used 39 vCPU-minutes."]}}